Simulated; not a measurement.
{"formula": "Au4BrCl3", "space_group": "Cmm2", "property": "spin–orbit splittings at the band edges", "method": {"name": "r²SCAN with spin–orbit coupling", "program": "dft", "known_error": "In our tests on 11 semiconductors with no atom heavier than tellurium, r²SCAN's split-off energies were typically 5% under the measured ones (in Carrier and Wei, arXiv:cond-mat/0403409), while its gaps are usually too narrow, and its spin splittings have had only one test against measurement (Sakano et al., arXiv:1205.3005)."}, "notes": ["The bands, and so the gap, were made self-consistent with spin–orbit coupling, with no atom moved.", "Coordinates of k are in the reciprocal axes of the conventional cell.", "The remaining notes are on the crystal's structure and ground state.", "In our tests on compounds of Rh, Ir, Pd, Pt or Au with oxygen or a halogen, the gap in r²SCAN+rVV10 was typically 30 to 50% narrower than HSE06's, which may itself be too wide."], "structure": {"cell": {"a": 5.967, "b": 5.934, "c": 11.3}, "sites": [["Au", "4d", 0.2504, 0, 0], ["Au", "4e", 0, 0.2505, 0.5149], ["Br", "2a", 0, 0, 0.3419], ["Cl", "2a", 0, 0, 0.8414], ["Cl", "2b", 0, 0.5, 0.1594], ["Cl", "2b", 0, 0.5, 0.6765]], "relaxed_in": "r²SCAN+rVV10", "starting_structure": "a calculated one from the Open Quantum Materials Database"}, "values": {"r²SCAN_gap_without_the_coupling_eV": 2.0, "r²SCAN_gap_with_the_coupling_eV": 1.95, "valence_top_at": "near k = (0, 0.97, 0.49)", "conduction_bottom_at": "near k = (0, 0, 0.17)", "valence_spin_splitting_meV": 6, "valence_spin_splitting_coefficient_α_eV_Å": 0.14, "conduction_spin_splitting_meV": 0}, "ground_state": {"method": "r²SCAN+rVV10", "program": "dft", "energy_above_hull_meV_per_atom": 17, "magnetic_order": "none"}, "notes_on_the_results": {"notes": ["Without the coupling, neither edge is a threefold level that lies clear of the other bands, so no split-off energy is given.", "Spins at the valence edge: the band's two branches lie 5.9 meV apart. The edge lies 0.030 Å⁻¹ from the zone-boundary point k = (1, 0, 0.5), where time reversal makes them meet, and under 1 meV higher than the band there. Near that point they part by 2αk, with a linear coefficient α of 0.14 eV Å along [1 0 0], 0.10 along [0 1 0], and next to nothing at right angles to both. The spins circle round the point at right angles to k, in Rashba's pattern. Their component along any one axis makes up at most 63% of their squared length, with each direction of k weighted by its splitting squared. Rashba's pattern makes up 98% of the spins' squared length, with the same weights.", "Spins at the conduction edge: the band's two branches lie within 1 meV of each other. The edge lies 0.093 Å⁻¹ from Γ, where time reversal makes them meet, and 8.4 meV lower than the band there. That is more than the splitting, so the edge has been moved by something else, and no linear coefficient describes it. Close to Γ the band's branches part by 2αk, with α of 0.12 eV Å along [0 1 0], 0.06 along [1 0 0], and next to nothing at right angles to both, which doesn't count as the edge's."]}, "run_times": {"this_property": ["r²SCAN single point, 2 runs (8 atoms): 10 s (50 k-points) and 29 s (196 k-points) on 4 vCPUs (Intel Xeon).", "r²SCAN single point with band energies, 2 runs (8 atoms, 50 k-points): 11 s (bands at 62 k-points) and 21 s (bands at 14 k-points) on 4 vCPUs.", "r²SCAN+SOC single point with band energies (8 atoms, 50 k-points, with a search for the band edges over many further k-points): 17 s on 16 vCPUs (AMD EPYC).", "Together these used 9.3 vCPU-minutes."]}}